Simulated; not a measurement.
{"formula": "TbMn2O5", "space_group": "Pbam", "property": "Bader charges", "method": {"name": "r²SCAN+U (U = 1.7 eV on Mn), with Bader's analysis of the density", "program": "our DFT code", "known_error": "In our tests on ten compounds of lanthanides with 4f in the core, our DFT code's charge on the lanthanide was 0.03 to 0.08 e higher than VASP's, and no other element's differed by more."}, "notes": ["Sites are numbered by element in the order of the structure's list, and are given only where an element's atoms differ by 0.05 e or more.", "A Bader charge is not an oxidation state: in a salt it's usually smaller, and in an alloy it also counts how the atoms share the space.", "Our own script averages the atoms' charges, and gives any maximum of the density on a bond between two like atoms of a non-metal or metalloid to those atoms.", "The remaining notes are on the crystal's structure and ground state.", "Tb is calculated as trivalent, with its 4f electrons held in the core, so their moment and levels are left out. Its PAW file is pslibrary's, regenerated with an added f projector that was set by agreement with VASP.", "Tb's filled 4f level can really lie above the anions' bands, and narrow the gap greatly.", "In our tests on oxides, the gap in r²SCAN with a U missed measured ones by 0.5 eV on average, and was about as often too wide as too narrow.", "r²SCAN+U can choose the wrong magnetic order, or give one to a crystal that really has none."], "structure": {"cell": {"a": 7.279, "b": 8.51, "c": 5.69}, "sites": [["Tb", "4g", 0.1375, 0.3285, 0], ["Mn", "4e", 0, 0, 0.255], ["Mn", "4h", 0.0872, 0.6506, 0.5], ["O", "4f", 0, 0.5, 0.2721], ["O", "4g", 0.1622, 0.0553, 0], ["O", "4h", 0.1515, 0.0668, 0.5], ["O", "8i", 0.1043, 0.7939, 0.2433]], "relaxed_in": "r²SCAN+U (U = 1.7 eV on Mn)", "starting_structure": "a calculated one from the Materials Project"}, "values": {"mean_charges_e": {"Tb": 2.24, "Mn": 1.91, "O": -1.21}, "charges_of_unlike_sites_e": {"Mn1": 2.0, "Mn2": 1.82, "O1": -1.26, "O2": -1.2, "O3": -1.13, "O4": -1.23}, "mean_basin_volumes_Å3": {"Tb": 13.3, "Mn": 7.7, "O": 11.9}}, "ground_state": {"method": "r²SCAN+U", "program": "our DFT code", "energy_above_hull_meV_per_atom": 0, "magnetic_order_without_4f_moments": "antiferromagnetic"}, "run_times": {"this_property": ["Our DFT code, r²SCAN+U single point with Bader charges (64 atoms, 64 k-points, spin-polarised): 7.0 min on 16 vCPUs (AMD EPYC)."]}}